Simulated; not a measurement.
{"material": "amorphous Si₉₄Zr₆ oxynitride with 28% N", "family": "silicate glasses and oxynitrides", "design": {"base": "Si", "second": "Zr", "second_percent": 6, "third": null, "third_percent": 0, "fourth": null, "fourth_percent": 0, "nitrogen": 28}, "nominal_atomic_percent": {"N": 17.83, "O": 45.86, "Si": 34.13, "Zr": 2.18}, "method": "One cell of this glass, which learned potentials quenched from the melt and DFT then relaxed. One cell's values scatter about the glass's. Springs kept the hot anions from pairing. So fast a quench leaves more disorder than a real glass has, and the composition may really crystallise or unmix. VASP then calculated the cells in r²SCAN+rVV10 at one k-point, without spin. A cell counts as relaxed if no force is over 0.15 eV/Å. A learned potential proposes how the ions follow a strain or a field, and directions in which it slides are pinned. That can leave one cell's modulus a fifth too high. The moduli are Voigt's averages, an upper bound. Neighbours are counted within 1.32 times the cation's usual distance to its three nearest anions, and their means are over the cations. The mean bond length averages each kind of bond's median. The formation energy is from the elements' crystals and molecules, whose runs had their own cutoff and k-meshes, with no correction. The electrons' responses are plain r²SCAN's. The spectrum is of independent electrons on a finer mesh, with the empty bands raised by HSE06's shift. Tauc's line is fitted where α is 30,000 to 200,000 per cm, and no gap is given where it ends well below the cells' lowest transitions. The index is at 633 nm, from ε∞ in a finite field, with that spectrum's dispersion.", "check_against_measurements": {"summary": "Against measurements on dense films and bulk glasses of oxides and oxynitrides, this method's mean error, and its root-mean-square error in a change, were: density 1% low and 5% (45 cases); Young's modulus 18% low and 21% (29 cases); index 1% high and 3% (34 cases); dielectric constant κ 3% low and 37% (76 cases); Tauc gap 13% low and 23% (31 cases, and 1 with no value). Over amorphous materials of all sorts, they were 1% high and 2% for 50 bond lengths, and 1% high and 13% for 53 coordination numbers. No formation energy or thermal conductivity was compared.", "properties": {"density": {"bar": "met", "least_change_taken_as_resolved": "12%"}, "Young's modulus": {"bar": "missed, with an error in a change of 21% (23% among films), against a bar of 11% and 64% for predicting no change", "least_change_taken_as_resolved": "26%"}, "refractive index": {"bar": "missed, with an error in a change of 4.1% among films, against a bar of 3.5% and 19% for predicting no change", "least_change_taken_as_resolved": "7%"}, "dielectric constant κ": {"bar": "missed, with an error in a change of 37% (45% among films), against a bar of 15% and 90% for predicting no change", "least_change_taken_as_resolved": "57%"}, "Tauc gap": {"bar": "missed, with an error in a change of 23%, against a bar of 9% and 39% for predicting no change", "least_change_taken_as_resolved": "26%"}, "mean bond length": {"bar": "missed, with an error in a change of 2.7% among films, against a bar of 2% and 22% for predicting no change", "least_change_taken_as_resolved": "4%"}, "mean coordination number": {"bar": "missed, with an error in a change of 13% (15% among films), against a bar of 10% and 69% for predicting no change", "least_change_taken_as_resolved": "17%"}}}, "atoms_in_the_cell": {"N": 18, "O": 47, "Si": 35, "Zr": 2}, "density_g_per_cm3": 2.639, "youngs_modulus_gpa": 104.311, "mean_coordination": 4.081, "mean_bond_length_angstrom": 1.703, "formation_energy_ev_per_atom": -2.385, "static_dielectric_constant": 5.355, "refractive_index": 1.65, "tauc_gap_ev": 4.913, "bulk_modulus_gpa": 72.8, "shear_modulus_gpa": 41.354, "electronic_dielectric_constant": 2.676, "hse06_gap_between_levels_at_gamma_ev": 5.086, "failures": [], "structure_from_the_learned_potential": {"cubic_cell_side_angstrom": 11.093, "positions_angstrom": {"N": [[5.395, 9.539, 3.235], [1.382, 7.381, 5.16], [4.114, 6.82, 5.901], [2.041, 7.949, 7.446], [4.156, 9.377, 8.197], [5.518, 0.298, 7.011], [3.689, 3.776, 6.128], [1.904, 5.311, 6.881], [3.413, 9.672, 5.561], [6.506, 3.098, 6.17], [6.596, 4.773, 1.707], [10.559, 6.583, 7.387], [8.362, 5.414, 8.546], [6.115, 7.183, 8.672], [10.392, 1.674, 1.4], [3.079, 10.962, 3.021], [6.829, 5.999, 6.343], [5.272, 5.389, 10.844]], "O": [[6.548, 9.854, 9.21], [1.667, 10.517, 8.527], [2.589, 8.331, 3.153], [9.198, 7.446, 1.228], [4.163, 5.4, 8.321], [4.875, 1.629, 4.557], [7.226, 2.51, 2.938], [7.378, 3.681, 10.486], [0.937, 4.345, 1.36], [2.827, 6.485, 0.715], [10.607, 0.067, 10.025], [2.031, 2.994, 8.229], [9.891, 7.681, 9.79], [9.726, 5.174, 10.858], [7.486, 0.793, 5.094], [1.91, 2.083, 1.868], [1.905, 0.919, 5.507], [8.348, 7.985, 7.625], [7.842, 4.63, 4.219], [5.297, 4.131, 3.987], [0.992, 9.954, 4.394], [1.634, 5.002, 10.003], [1.156, 10.809, 1.002], [5.847, 0.567, 1.366], [10.392, 1.302, 4.712], [2.156, 8.55, 10.095], [7.591, 6.356, 10.845], [6.158, 7.609, 1.545], [6.212, 7.129, 4.058], [0.443, 6.795, 0.518], [3.457, 0.639, 0.349], [10.973, 0.858, 7.341], [5.886, 8.74, 6.178], [8.107, 0.086, 2.774], [4.946, 2.795, 0.433], [9.096, 4.316, 6.372], [10.47, 9.436, 7.961], [9.834, 9.988, 1.256], [7.544, 1.153, 7.965], [5.504, 1.023, 9.787], [10.791, 8.235, 3.063], [0.791, 2.618, 10.51], [8.108, 8.682, 3.067], [3.739, 9.061, 1.089], [4.482, 7.709, 10.185], [10.73, 4.023, 8.5], [0.752, 3.037, 5.955]], "Si": [[8.256, 5.021, 10.176], [3.783, 9.407, 2.689], [2.386, 10.762, 4.626], [9.855, 7.973, 8.203], [2.045, 3.619, 6.706], [10.71, 0.113, 0.596], [6.844, 1.376, 6.44], [6.279, 0.292, 8.589], [1.075, 8.413, 3.867], [9.488, 8.696, 2.193], [7.435, 6.652, 7.795], [4.771, 9.913, 6.623], [5.445, 8.685, 9.038], [3.617, 5.415, 6.759], [5.773, 7.182, 5.605], [10.012, 6.789, 0.03], [7.549, 4.474, 5.828], [4.989, 3.099, 5.234], [0.067, 10.82, 8.51], [1.019, 3.661, 9.3], [4.965, 1.181, 0.209], [2.408, 0.569, 1.588], [6.525, 8.309, 2.99], [2.47, 9.115, 8.581], [6.013, 3.944, 0.292], [2.846, 8.04, 5.891], [0.653, 2.73, 1.048], [1.017, 6.742, 6.745], [3.152, 7.954, 0.11], [4.968, 6.192, 9.435], [9.787, 5.03, 7.663], [6.725, 4.039, 3.202], [6.399, 6.216, 0.843], [0.378, 1.447, 5.884], [1.476, 5.575, 0.42]], "Zr": [[6.174, 0.502, 3.347], [9.119, 1.562, 3.188]]}}, "structure_relaxed_by_dft": {"cubic_cell_side_angstrom": 11.094, "positions_angstrom": {"N": [[5.392, 9.54, 3.244], [1.373, 7.404, 5.167], [4.12, 6.818, 5.883], [2.059, 7.933, 7.452], [4.164, 9.372, 8.199], [5.536, 0.293, 7.01], [3.693, 3.768, 6.133], [1.904, 5.311, 6.851], [3.415, 9.675, 5.563], [6.512, 3.093, 6.165], [6.583, 4.78, 1.708], [10.56, 6.581, 7.395], [8.362, 5.413, 8.548], [6.11, 7.178, 8.672], [10.393, 1.676, 1.402], [3.078, 10.965, 3.021], [6.829, 5.998, 6.343], [5.258, 5.394, 10.847]], "O": [[6.558, 9.85, 9.21], [1.679, 10.511, 8.519], [2.586, 8.336, 3.152], [9.188, 7.438, 1.238], [4.148, 5.414, 8.314], [4.88, 1.616, 4.559], [7.212, 2.515, 2.924], [7.36, 3.68, 10.485], [0.939, 4.348, 1.364], [2.834, 6.488, 0.72], [10.612, 0.067, 10.021], [2.037, 2.996, 8.235], [9.888, 7.682, 9.797], [9.713, 5.169, 10.875], [7.499, 0.798, 5.092], [1.917, 2.084, 1.872], [1.906, 0.919, 5.513], [8.347, 7.984, 7.624], [7.845, 4.628, 4.219], [5.297, 4.133, 4.0], [0.993, 9.963, 4.389], [1.632, 5.011, 10.003], [1.148, 10.807, 1.009], [5.845, 0.559, 1.368], [10.398, 1.299, 4.712], [2.161, 8.55, 10.097], [7.582, 6.361, 10.837], [6.15, 7.622, 1.535], [6.225, 7.128, 4.05], [0.442, 6.8, 0.523], [3.452, 0.629, 0.343], [10.973, 0.853, 7.343], [5.889, 8.734, 6.186], [8.117, 0.105, 2.768], [4.937, 2.786, 0.435], [9.101, 4.313, 6.374], [10.488, 9.428, 7.964], [9.824, 9.988, 1.242], [7.56, 1.147, 7.968], [5.51, 1.013, 9.786], [10.781, 8.248, 3.06], [0.799, 2.616, 10.516], [8.098, 8.703, 3.059], [3.739, 9.071, 1.088], [4.492, 7.718, 10.195], [10.738, 4.022, 8.502], [0.751, 3.033, 5.964]], "Si": [[8.249, 5.018, 10.176], [3.783, 9.409, 2.688], [2.391, 10.765, 4.627], [9.856, 7.971, 8.208], [2.047, 3.618, 6.71], [10.705, 0.118, 0.595], [6.856, 1.377, 6.443], [6.293, 0.286, 8.589], [1.068, 8.419, 3.863], [9.48, 8.703, 2.186], [7.434, 6.652, 7.795], [4.774, 9.914, 6.626], [5.452, 8.681, 9.041], [3.618, 5.418, 6.745], [5.779, 7.178, 5.597], [10.008, 6.788, 0.037], [7.553, 4.473, 5.829], [4.989, 3.089, 5.237], [0.077, 10.816, 8.512], [1.024, 3.659, 9.308], [4.962, 1.171, 0.205], [2.405, 0.566, 1.588], [6.52, 8.315, 2.983], [2.479, 9.106, 8.578], [5.994, 3.944, 0.294], [2.85, 8.043, 5.889], [0.657, 2.733, 1.054], [1.015, 6.744, 6.745], [3.154, 7.959, 0.114], [4.959, 6.192, 9.435], [9.789, 5.028, 7.669], [6.719, 4.048, 3.199], [6.39, 6.223, 0.837], [0.378, 1.443, 5.889], [1.48, 5.579, 0.426]], "Zr": [[6.183, 0.496, 3.349], [9.115, 1.59, 3.196]]}}, "run_times": ["melt and quench on the learned potential PET-MAD-S 1.6 (with VASP's single points, to correct its pressure), 6 runs (99 to 102 atoms): 3,388 to 11,567 s each on 4 vCPUs (AMD EPYC, Intel Xeon).", "r²SCAN+rVV10 relaxation in VASP, 6 runs (99 to 102 atoms): 257 to 473 s each on 16 vCPUs (AMD EPYC, Intel Xeon).", "r²SCAN response to a field in VASP, 4 runs (99 to 102 atoms): 984 to 2,147 s each on 16 vCPUs (AMD EPYC, Intel Xeon).", "r²SCAN+rVV10 force constants in VASP, 4 runs (99 to 102 atoms): 318 to 762 s each on 16 vCPUs (AMD EPYC, Intel Xeon).", "r²SCAN+rVV10 elastic constants in VASP, 6 runs (99 to 102 atoms): 674 to 1,005 s each on 16 vCPUs (AMD EPYC, Intel Xeon).", "HSE06 levels in VASP, 4 runs (99 to 102 atoms): 102 to 208 s each on 16 vCPUs (AMD EPYC).", "r²SCAN optical spectrum in VASP, 4 runs (99 to 102 atoms): 358 to 805 s each on 16 vCPUs (AMD EPYC, Intel Xeon).", "r²SCAN response to a field in VASP (again, by damped steps, as the Born charges had missed their sum rule), 2 runs (99 to 102 atoms): 994 to 1,548 s each on 16 vCPUs (AMD EPYC, Intel Xeon)."]}